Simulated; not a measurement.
{"formula": "Mg3Zn4Al2", "space_group": "C2/m", "property": "electric field gradients and quadrupole couplings", "method": {"name": "r²SCAN", "program": "dft", "known_error": "In our tests on 74 crystals, 83 quadrupole couplings of various elements lay typically 10% from the measured ones, and within 25% four times in five, though small ones can be far off."}, "notes": ["The gradients are for atoms at rest. Vzz is the tensor's principal value of largest size. A coupling is the size of eQVzz/h, for the isotope's tabulated quadrupole moment Q (Stone, IAEA, INDC(NDS)-0833, 2021). A site's number counts its element's sites in the structure's order."], "caution": "Some of these results are doubtful; see the notes after them.", "values": {"sites": {"Mg1": {"Vzz_1e21_V_per_m2": 0.56, "asymmetry": 0.79, "isotope": "25Mg", "quadrupole_coupling_size_MHz": 2.69, "highest_NQR_line_MHz": 0.738}, "Mg2": {"Vzz_1e21_V_per_m2": 0.25, "asymmetry": 0.83, "isotope": "25Mg", "quadrupole_coupling_size_MHz": 1.23, "highest_NQR_line_MHz": 0.333}, "Zn1": {"Vzz_1e21_V_per_m2": 5.16, "asymmetry": 0.04, "isotope": "67Zn", "quadrupole_coupling_size_MHz": 15.2, "highest_NQR_line_MHz": 4.56}, "Zn2": {"Vzz_1e21_V_per_m2": 4.79, "asymmetry": 0.01, "isotope": "67Zn", "quadrupole_coupling_size_MHz": 14.1, "highest_NQR_line_MHz": 4.24}, "Al": {"Vzz_1e21_V_per_m2": 2.03, "asymmetry": 0.05, "Vzz_axis": "at 80° to its shortest bond (to Zn)", "isotope": "27Al", "quadrupole_coupling_size_MHz": 7.21, "highest_NQR_line_MHz": 2.16}}}, "structure": {"cell": {"a": 9.787, "b": 4.363, "c": 8.276, "beta": 118.13}, "sites": [["Mg", "2a", 0, 0, 0], ["Mg", "4i", 0.3365, 0, 0.3264], ["Zn", "4i", 0.0767, 0, 0.4127], ["Zn", "4i", 0.298, 0, 0.9674], ["Al", "4i", 0.388, 0, 0.7234]], "relaxed_in": "r²SCAN", "starting_structure": "a calculated one from the Alexandria database"}, "ground_state": {"method": "r²SCAN", "program": "dft", "energy_above_hull_meV_per_atom": 69, "magnetic_order": "none"}, "notes_on_the_results": {"notes": ["By Löwdin's projections, Al's p orbital along the axis of Vzz holds 1.13 electrons, and the two across it 1.23 each on average. These counts move charge from anions to cations, so they compare only between sites with like neighbours, and to about 0.03 electron. In our tests an imbalance of under 0.2 electron followed the gradient poorly.", "At Mg1, Mg2, Zn1 and Zn2, a coarser mesh of k-points may change the gradient by up to a quarter, or by 0.04 × 10²¹ V/m² where it is small.", "Where the asymmetry is near 1, Vzz's sign and axis say little."]}, "run_times": {"this_property": ["r²SCAN single point with electric field gradients, 2 runs (9 atoms): 15 s (1,344 k-points) and 31 s (3,000 k-points) on 16 vCPUs (AMD EPYC).", "r²SCAN single point (9 atoms, 576 k-points): 11 s on 16 vCPUs (AMD EPYC).", "Together these used 15 vCPU-minutes."]}}